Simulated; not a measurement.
{"film": "amorphous In–Zn oxide (In:Zn = 2:1)", "defect": "one added H", "method": "Plane-wave PAW DFT in VASP 6.6.1, with the potentials In_d, Ga_d_GW, Zn, O and H, at 450 eV, in a periodic amorphous cell of about 72 metal atoms, made self-consistent at the one k-point (¼, ¼, ¼). Each run begins with a rough one in PBEsol, which in a charged cell gives a BRMIX warning, as it starts from neutral atoms. Every run is a single point at a structure that r²SCAN relaxed in our DFT code, in a cell that a learned potential had quenched. A defect's structure is a minimum from a search about one site. It needn't be the lowest there, nor its charge the stable one. The cell has one defect for about 100 O, and a uniform background cancels any charge. Its O are matched to the perfect film's by the least movement, which also names any vacant site, and a distance from the defect is from the nearest of that site and its H. r²SCAN and LAK are meta-GGAs, and HSE06 is a screened hybrid. A quadrupole coupling, as NMR sees it, is C_Q = eQV_zz/h, where V_zz is the largest principal value in size of the electric field gradient at the nucleus, with the atoms at rest and no spin. η is that tensor's asymmetry, from 0 to 1, and near 1 the sign of C_Q means little. Q is 2.85783 for ²H, −25.58 for ¹⁷O, 772 for ¹¹⁵In, 107 for ⁷¹Ga and 122 for ⁶⁷Zn, in mb (Pyykkö, Mol. Phys. 116, 1328, 2018), the last good to 8%. The cores are frozen, so their polarisation is left out. The atoms described are any H, any hydroxyl's O, the nearest metal to any H on metal and, where electrons are trapped, the nearby metal or pair of metals whose spheres gain most s electrons in r²SCAN. Beside an H, those must also match the metals that hold the electrons in our DFT code. If that leaves no O or no metal, the most changed one is added, which is that within 4 Å whose 1s level the defect moves most, up or down. In, Ga and Zn count as bonded to O within 2.65, 2.35 and 2.5 Å, and to H within 2.45, 2.2 and 2.25, and H to O within 1.3.", "film's_making": "The film is modelled by 8 cubic, periodic and stoichiometric cells of 168 atoms, with no surface and no hydrogen of their own. A learned potential cooled each from a melt, at 30 K/ps from 1,900 to 700 K, at no pressure. Most compositions were cooled more slowly, but those like this one then tend to crystallise. r²SCAN relaxed the cells to zero pressure, though a cube keeps a shear stress of about 1 GPa, and aged them: it put a vacancy (neutral, and +2) or a proton at each O, or a hydride beside each metal atom, relaxed, undid that and relaxed again, and kept any form that was over 0.04 eV lower with no O–O or metal–metal bond. A wider search can still find lower ones. A sputtered or ALD film isn't made so, and its structure may differ.", "known_errors": "Against PySCF's r²SCAN with all electrons in 11 small molecules, the gradients at In, Ga and Zn were on average 10 to 12% too small with the usual potentials, and 2 to 4% with semicore ones, which free the next s and p shells. With either they were about 4% too small at O, and 3% too large at H. In four cells of amorphous InGaZnO₄, semicore potentials raised In's by 10%, Ga's by 9% and Zn's by 4%. No value here is corrected for that. In five defects' cells with the usual potentials, a cutoff of 600 eV or four k-points moved an element's in r²SCAN by under 1% on average. No larger cell was tried, and no second code has repeated a film.", "lab_check": "Against seven measured couplings of Zn, Ga and O in crystalline oxides and hydroxides, r²SCAN's median miss was 20%, which misses our bar of 15%, LAK's 20% and HSE06's 18%. r²SCAN's were 20 to 26% too small at three Ga, 43% at the one Zn, and up to 17% too large at three O. With semicore potentials, which we tried afterwards, its median miss was 18%. We found none at In or H, or in a film.", "series": "Quadrupole couplings: added H atoms in amorphous In–Zn oxide (In:Zn = 2:1)", "cell": {"name": "cell 7, site 78", "atoms_with_no_defect": "In48 Zn24 O96", "side_Å": 13.01, "film's_density_g/cm³": 6.48}, "charge": "+1", "hydrogen_is": "a hydroxyl", "atoms_within_4_Å_of_the_defect_or_described_below,_by_their_numbers_in_this_cell,_xyz_in_Å": "H 168: 0.00 0.00 0.00; O 99: -0.56 0.44 -0.67; O 95: 1.25 -0.77 1.31; Zn 65: 0.96 -2.22 -0.05; In 31: -1.13 2.07 0.76; In 37: -1.38 -1.42 -1.74; In 7: 0.87 0.49 -2.46; O 110: 0.75 -1.74 -1.90; O 158: -1.70 0.58 2.07; Zn 60: 2.57 0.77 0.89; O 136: 1.20 2.16 1.39; O 159: -1.07 -2.67 0.08; O 78: 2.38 1.24 -1.15; Zn 57: 0.04 -0.02 2.93; O 84: -0.71 -0.41 -3.61; O 77: -0.55 3.75 -0.35; O 105: -0.53 -1.80 3.50; In 21: -1.77 -2.87 2.14; In 39: 1.79 -2.33 2.71", "nuclei": [{"nucleus": "²H of atom 168", "is": "a hydroxyl's H", "neighbours_(and_how_many_O_each_metal_has)": "nearest O at 0.983 and 1.97 Å; its O has In at 2.25 Å (6 O), In at 2.29 Å (6 O), In at 2.30 Å (6 O)", "C_Q_MHz": {"r²SCAN": 0.242, "LAK": 0.241, "HSE06": 0.244}, "η": {"r²SCAN": 0.09, "LAK": 0.09, "HSE06": 0.08}}, {"nucleus": "¹⁷O of atom 99", "is": "a hydroxyl's O", "neighbours_(and_how_many_O_each_metal_has)": "In at 2.25 Å (6 O), In at 2.29 Å (6 O), In at 2.30 Å (6 O); H at 0.983 Å", "from_the_defect_Å": 0.98, "in_the_perfect_film": "In at 2.09 Å (6 O), In at 2.12 Å (6 O), In at 2.12 Å (6 O)", "moved_from_there_Å": 0.2, "in_the_perfect_film_in_r²SCAN": {"C_Q_MHz": 5.69, "η": 0.46}, "C_Q_MHz": {"r²SCAN": -5.15, "LAK": -5.51, "HSE06": -5.1}, "η": {"r²SCAN": 0.59, "LAK": 0.49, "HSE06": 0.64}}, {"nucleus": "¹¹⁵In of atom 7", "is": "the most changed metal within 4 Å", "neighbours": "O at 2.14, 2.14, 2.15, 2.20, 2.29 and 2.31 Å; nearest metal Zn at 2.98 Å", "from_the_defect_Å": 2.65, "in_the_perfect_film": "O at 2.12, 2.15, 2.17, 2.18, 2.24 and 2.34 Å; nearest metal In at 2.96 Å", "moved_from_there_Å": 0.1, "in_the_perfect_film_in_r²SCAN": {"C_Q_MHz": 176, "η": 0.55}, "C_Q_MHz": {"r²SCAN": -169, "LAK": -169, "HSE06": -179}, "η": {"r²SCAN": 0.65, "LAK": 0.65, "HSE06": 0.63}}], "other_atoms_within_4_Å": {"columns": "the atom (and its neighbours), its distance from the defect in Å, C_Q in MHz in the perfect film in r²SCAN, the same here in r²SCAN, LAK and HSE06, and η here in r²SCAN", "rows": ["O 95 (InZn3) 1.97 2.43 -2.16 -2.04 -2.29 0.83", "Zn 65 (4 O) 2.41 22.3 21.0 21.4 21.2 0.39", "In 31 (6 O) 2.48 218 -264 -263 -278 0.13", "In 37 (6 O) 2.64 -233 -284 -283 -302 0.61", "O 110 (In2Zn2) 2.68 -1.73 -1.64 -1.61 -1.66 0.35", "O 158 (In3Zn) 2.74 -3.30 3.49 3.22 3.64 0.79", "Zn 60 (5 O) 2.83 -12.6 -11.6 -11.9 -11.6 0.46", "O 136 (In2Zn2) 2.84 -1.64 -1.56 -1.45 -1.68 0.62", "O 159 (In3Zn) 2.88 2.63 2.33 2.13 2.54 0.67", "O 78 (In3Zn) 2.92 1.37 1.41 1.37 1.41 0.70", "Zn 57 (5 O) 2.93 -10.1 -10.7 -10.9 -11.1 0.68", "O 84 (In3Zn) 3.70 -2.20 -2.16 -1.99 -2.33 0.75", "O 77 (In2Zn2) 3.81 -2.36 2.42 2.16 2.60 0.73", "O 105 (In2Zn2) 3.97 2.41 2.42 2.28 2.52 0.08", "In 21 (5 O) 3.99 158 152 152 160 0.99", "In 39 (6 O) 4.00 150 141 140 149 0.54"]}, "run_times": ["r²SCAN ground state, with core levels and field gradients, in VASP, 2 runs (168 to 169 atoms): 639 to 693 s each on 16 vCPUs (AMD EPYC, Intel Xeon).", "LAK ground state, with core levels and field gradients, in VASP (169 atoms): 1,152 s on 16 vCPUs (AMD EPYC).", "HSE06 ground state, with core levels and field gradients, in VASP (169 atoms): 3,048 s on 16 vCPUs (AMD EPYC)."]}